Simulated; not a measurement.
{"formula": "ScRhP", "space_group": "P-62m", "property": "optical response and colour of a metal", "method": {"name": "r²SCAN", "program": "dft", "known_error": "In our tests on 21 metals, its reflectance near 633 nm missed the measured one by 4 percentage points in the median, but by 19 to 28 in copper, TiN and AuAl₂, and in an earlier test by 38 in VN."}, "notes": ["The spectrum is that of independent particles, without local fields or spin–orbit coupling. The free electrons' damping isn't calculated, but taken as 0.1 eV. The transitions between bands are smeared by 0.1 eV, and their lifetimes, which would smooth peaks and dips, are left out.", "A reflectance is a flat surface's at normal incidence, and the colour is that of its mirror reflection in daylight. They and ε are means over polarisations. The film is free-standing and has that mean ε, and the sunlight is AM1.5G. The sphere is far smaller than the wavelength, and a value for a range is a mean over photon energy. The dip is the lowest clear local minimum from 390 to 750 nm, and its place is only rough.", "The lowest plasmon is taken as the first energy at which ε₁ rises through zero with an ε₂ under 2, or under 5 if that zero is sharp. The strongest peak of energy loss can lie far higher. Over 8 eV ε₁ often grazes zero, so the plasmon can be many eV wide, and another zero could have counted. Its energy hasn't been tested against measurement."], "caution": "The crystal's structure or ground state is in some doubt; see the notes after the results.", "values": {"unscreened_plasma_energy_of_free_electrons_eV": 2.93, "least_unscreened_plasma_energy_over_polarisations_eV": 2.22, "polarisation_of_plasmon_and_onset": "along c", "lowest_plasmon_eV": 18.88, "interband_onset_eV": null, "reflectance_percent": {"450 nm": 45, "550 nm": 43, "633 nm": 45, "650 nm": 46}, "permittivity_at_633_nm": {"ε1": 7.2, "ε2": 16}, "dip_in_reflectance": {"wavelength_nm": 570, "reflectance_percent": 41}, "interband_ε2": {"0.5 eV": 31, "0.75 eV": 20, "1 eV": 12, "1.25 eV": 12, "1.5 eV": 15, "2 eV": 15, "3 eV": 17, "5 eV": 8.7}, "colour_CIELAB": {"L*": 71, "a*": 2, "b*": -2, "C*": 2}, "sunlight_absorbed_by_an_opaque_piece_percent": 53, "daylight_through_a_10_nm_film_percent": 30, "width_of_hyperbolic_range_eV": 0.0, "absorption_of_a_small_sphere_in_water_um2_per_um3": {"400 to 700 nm": 11, "700 to 1350 nm": 5.4}, "mean_interband_ε2_from_800_to_2500_nm": 17}, "structure": {"cell": {"a": 6.401, "c": 3.818}, "sites": [["Sc", "3f", 0.419, 0, 0], ["Rh", "3g", 0.7515, 0, 0.5], ["P", "1a", 0, 0, 0], ["P", "2d", "1/3", "2/3", 0.5]], "relaxed_in": "r²SCAN", "starting_structure": "a calculated one from the Alexandria database"}, "ground_state": {"method": "r²SCAN", "program": "dft", "energy_above_hull_meV_per_atom": 7, "magnetic_order": "none"}, "notes_on_the_results": {"notes": ["The free electrons' plasma energy is 2.93 eV (2.2 across c and 4.0 along c). The plasmon is given for light polarised along c, where the crystal conducts best. That polarisation's ε₁ first rises through zero at 1.18 eV, but with an ε₂ of 14 that is too damped to count as a plasmon. The lowest zero that is sharp, or has little loss, is the plasmon at 18.88 eV.", "Up to 8 eV, the mean ε₂ of the transitions between bands has local peaks of 17 at 1.7 eV and 17 at 2.9 eV. For light polarised along c, the ε₂ of the transitions between bands is already over 1 at 0.3 eV, the lowest energy that is looked at, so no onset is given. A clear window, in which it stays under 1 just above the plasmon, is looked for only where the plasmon lies under 5 eV.", "The absorption of a small sphere of it in water has no strong, clear peak between 0.5 and 5 eV, but rises to 54 μm² per μm³ by 5 eV. The sphere's plasmon needs ε₁ near −3.5 and a small ε₂.", "From 5.96 eV to 6.97 eV, ε₁ is negative for one polarisation and positive for another, and that is the widest of several such stretches. But to count as hyperbolic it has to be larger in size than ε₂ in both, and no such range is 0.05 eV wide. Within that stretch it comes nearest at 6.72 eV, where ε is −0.50 + 6.4i across c and 0.99 + 8.4i along c.", "The remaining notes are on the crystal's structure and ground state.", "The crystal lies 7 meV per atom above another structure of this formula, one built by analogy with a form of ScCoP, in space group Pnma."]}, "run_times": {"this_property": ["r²SCAN single point with independent-particle optics (9 atoms, 539 k-points, 123 bands, k·p interpolation between the k-points): 79 s on 4 vCPUs (AMD EPYC)."]}}